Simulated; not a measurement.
{"material": "A free film of antipolar orthorhombic (Pbca) ZrO2 with (011) faces, 8 layers of cations thick, at its crystal's own lattice, with 3 × (H2O taken up) on each face of the cell", "series": ["A free film of antipolar orthorhombic (Pbca) ZrO2 with (011) faces, 8 layers of cations thick, at its crystal's own lattice, with both faces ended alike. What changes is the ending.", "A free film of a compound in the phase antipolar orthorhombic (Pbca) with (011) faces, 8 layers of cations thick, at its crystal's own lattice, with 3 × (H2O taken up) on each face of the cell. What changes is the compound.", "A free film of antipolar orthorhombic (Pbca) ZrO2 with (011) faces, 8 layers of cations thick, at its crystal's own lattice, with n × (H2O taken up) on each face of the cell. What changes is the number n."], "method": "Plane-wave PAW DFT in VASP 6.6.1, with static nuclei and a 600 eV cutoff, on a neutral periodic film of Zr32O70H12 with 14 Å of vacuum and a dipole correction. It was cut from the crystal's r²SCAN+rVV10 structure (indexed on a cell of 10.068, 5.263 and 5.085 Å at 90.0°, 90.0° and 90.0°), with a face of 7.318 × 10.068 Å at 90.0°. Energies are on a 1×1 k-mesh that is shifted off Γ. Levels are on a 2×2 one with Γ, which can miss a band's edge, and so are HSE06's energies, as differences from r²SCAN+rVV10's. One-shot HSE06 is HSE06's energy and levels on r²SCAN+rVV10's orbitals, without self-consistency. There is no vibrational energy, substrate or electrode. The learned potential PET-MAD, with an electrostatic term of ours, relaxed 1314 arrangements of a face on 3 cuts of the crystal, with the inside held, and then 96 whole films. It also relaxed 1 start made from the forms that like films take at another thickness or strain, in a smaller cell or in a like compound. With steps from PET-MAD, r²SCAN+rVV10 relaxed 7 structures, and this is the lowest that keeps the phase. The others ended +0.01, +0.01, +0.02, +0.34, +0.34 and +0.47 eV from it. No larger cell was searched, and no other phase unless this film or a like one fell into it. Every atom was free, with no symmetry. The other functionals' values are single points on that structure and on its crystal's. By our own marks, a film keeps its phase if at most a twentieth of its middle layers' bonds break, as few are new, and as vectors they lie within 0.35 Å of the crystal's on average. A bond that moves by over 1.2 Å counts as broken.", "known_errors": ["r²SCAN+rVV10's adsorption energies of water, with no vibrations, against 10 heats measured on oxides' powders: 39% off on average (our mark is 25%), and 10 are too large in size; the changes between them are 59% off (mark 50%), and 26 of 33 go the right way. This missed our marks.", "r²SCAN+rVV10's adsorption energies of water and ammonia, with no vibrations, against 6 from thermal desorption off single faces of TiO2 and MgO: 24% off on average (our mark is 25%), and 5 are too large in size; the changes between them are 40% off (mark 50%), and 6 of 6 go the right way. This met our marks.", "r²SCAN+rVV10's surface energies with water, against 7 measured on powders: 62% off on average (our mark is 25%), and 0 are too large in size; the changes between them are 92% off (mark 50%), and 13 of 17 go the right way. This missed our marks.", "The crystals' ionisation energies in HSE06, one-shot or self-consistent, against 9 from photoemission on oxides and GaN: 7% off on average (our mark is 10%), and 3 are too large in size; the changes between them are 71% off (mark 50%), and 24 of 27 go the right way. This missed our marks.", "A search with twice the effort, from another seed, found a lower form, by over 0.02 J/m², in 3 of 34 films with an ending or moved ions that keep their phase. The largest gain was 0.09 J/m², or 8% of their mean surface energy.", "The records give the forms so found, but a film with no such start may have missed as much.", "With hydrogen on the faces, the levels depend on which of several nearly tied arrangements is lowest. In 33 of our first 94 watered films with several forms, those within 0.1 eV of each other differed by over 0.5 eV in the vacuum's step, and by up to 1.9 eV, or 30% of an ionisation energy.", "In PBEsol, Quantum ESPRESSO's energies for each area differ from VASP's by 1.1% on average, in 82 of our bare films.", "On average over the 319 of our bare ZrO2 films that had both, one-shot HSE06 differs from self-consistent HSE06 by 0.2% in the energy for each area, +0.05 eV (+0.6%) in the ionisation energy and +0.12 eV (+2.4%) in the gap."], "thickness_at_the_crystal's_density_nm": 1.46, "r²SCAN+rVV10_phase": "Of the 162 bonds that its middle has as cut, it has broken 0, and it has made 0 new. As vectors they lie 0.05 Å from the crystal's. The coordination there is 6.8. So it keeps its phase.", "energies": {"about": "The film's energy over that of its crystal and the gases, for the area of its two faces, so it's their mean. The cell takes up 6 H2O, as free molecules at 0 K.", "surface_energy_J_per_m2": {"r²SCAN+rVV10": 0.667, "r²SCAN": 0.508, "PBEsol": 0.48, "LDA": 0.493, "one-shot HSE06": 0.474, "spread_as_percent_of_the_main_value": 29}, "the_compound's_usual_phase": "monoclinic (P2₁/c)", "the_film's_energy_over_that_phase's_crystal_and_the_gases_meV_per_cation": {"r²SCAN+rVV10": 212.7, "r²SCAN": 185.8, "PBEsol": 179.1, "LDA": 168.1, "one-shot HSE06": 190.7}, "its_own_crystal's_part_of_that_meV_per_cation": {"r²SCAN+rVV10": 21.0, "r²SCAN": 39.8, "PBEsol": 41.0, "LDA": 26.4, "one-shot HSE06": 54.5}, "coverage": "4.07 × (H2O taken up) per nm²", "energy_of_the_change_from_the_bare_film_eV": {"for": "each (H2O taken up)", "r²SCAN+rVV10": -1.743, "r²SCAN": -1.581, "PBEsol": -1.483, "LDA": -1.857, "one-shot HSE06": -1.44, "methods_agree_on_the_sign": "yes"}}, "r²SCAN+rVV10_stress": {"about": "The film's stress beyond its crystal's, as the mean of its two faces. It's positive where a face would shrink, and x is along the cell's first axis.", "surface_stress_N_per_m": {"xx": 1.99, "yy": -0.65, "xy": -0.35}}, "levels_eV": {"the_top's_vacuum_over_the_bottom's": {"r²SCAN+rVV10": -0.03, "r²SCAN": -0.03, "PBEsol": -0.03, "LDA": -0.03}, "about_the_edges": "Against the vacuum beside each face. The film's own edges are its last filled and first empty levels, wherever in the film they lie. The crystal's edges are those of the bulk, placed by the mean potential at the middle layers' cations, so they leave out surface states and confinement.", "the_film's_own_edges": {"r²SCAN+rVV10": {"top": {"ionisation_energy": 6.64, "electron_affinity": 2.34}, "bottom": {"ionisation_energy": 6.67, "electron_affinity": 2.37}, "gap": 4.3}, "one-shot HSE06": {"top": {"ionisation_energy": 7.4, "electron_affinity": 1.89}, "bottom": {"ionisation_energy": 7.43, "electron_affinity": 1.92}, "gap": 5.51}}, "the_crystal's_edges": {"r²SCAN+rVV10": {"top": {"ionisation_energy": 6.69, "electron_affinity": 2.39}, "bottom": {"ionisation_energy": 6.72, "electron_affinity": 2.41}, "gap": 4.3}, "one-shot HSE06": {"top": {"ionisation_energy": 7.44, "electron_affinity": 1.93}, "bottom": {"ionisation_energy": 7.46, "electron_affinity": 1.96}, "gap": 5.51}}, "change_in_the_crystal's_ionisation_energy_from_the_bare_film_as_the_faces'_mean": {"r²SCAN+rVV10": -0.37, "one-shot HSE06": -0.37, "methods_agree_on_the_sign": "yes"}}, "r²SCAN+rVV10_structure": {"about": "Coordinations are Hoppe's effective ones, with their weighted bond lengths. An anion's charge is Bader's, with its hydrogens'. A face's anions are those down to 1.2 Å under its outer layer of cations.", "space_group_within_0.05_A": "P1", "its_cut_leaves_two_like_faces": true, "the_crystal": {"coordination": 6.8, "bond_A": 2.151, "bader_charge_e": 2.68, "anions": ["8 O on 3 cations at 2.12 Å, -1.33 e", "8 O on 4 cations at 2.19 Å, -1.35 e"]}, "layers_of_cations_from_the_top": {"coordination": [5.7, 6.9, 6.8, 6.8, 6.8, 6.8, 6.9, 5.7], "bond_A": [2.103, 2.151, 2.149, 2.151, 2.151, 2.149, 2.151, 2.104], "bader_charge_e": [2.66, 2.68, 2.68, 2.68, 2.68, 2.68, 2.68, 2.66]}, "spacings_between_them_A": [1.754, 1.868, 1.815, 1.841, 1.814, 1.868, 1.754], "their_changes_from_the_crystal's_percent": [-4.1, 2.2, -0.7, 0.7, -0.8, 2.2, -4.1], "each_face's_anions_and_any_foreign_ones_inside": {"top": ["6 O on 3 cations at 2.13 Å, -1.32 e", "3 OH on 1 cation at 1.99 Å, -0.67 e", "3 OH on 2 cations at 2.18 Å, -0.70 e"], "bottom": ["6 O on 3 cations at 2.13 Å, -1.32 e", "3 OH on 1 cation at 1.99 Å, -0.67 e", "3 OH on 2 cations at 2.18 Å, -0.70 e"]}, "cell_A": [[7.318, 0.0, 0.0], [0.0, 10.068, 0.0], [0.0, 0.0, 32.6]], "fractional_positions": {"H": "0.7695 0.9075 0.7854; 0.7166 0.2774 0.7727; 0.2005 0.7065 0.7479; 0.0259 0.1951 0.7265; 0.4578 0.2129 0.7211; 0.5837 0.6856 0.7194; 0.6228 0.3132 0.2800; 0.7478 0.7864 0.2782; 0.1801 0.8043 0.2725; 0.0022 0.2926 0.2509; 0.4897 0.7229 0.2266; 0.4558 0.0944 0.2146", "O": "0.7970 0.8825 0.7578; 0.6421 0.3205 0.7524; 0.2904 0.7634 0.7355; 0.0204 0.2918 0.7259; 0.3791 0.2119 0.6969; 0.0163 0.0214 0.6966; 0.5133 0.9709 0.6959; 0.6588 0.7009 0.6953; 0.9913 0.5114 0.6950; 0.4859 0.4746 0.6940; 0.0094 0.7839 0.6714; 0.7575 0.2153 0.6682; 0.3686 0.7870 0.6407; 0.7462 0.4786 0.6401; 0.1320 0.2886 0.6401; 0.2439 0.5266 0.6399; 0.7478 0.9834 0.6384; 0.2483 0.0266 0.6368; 0.7414 0.7150 0.6139; 0.4924 0.2887 0.6120; 0.9968 0.9768 0.5852; 0.5011 0.0208 0.5850; 0.8674 0.2105 0.5842; 0.1103 0.7120 0.5839; 0.4814 0.5227 0.5829; 0.9847 0.4767 0.5828; 0.4877 0.7888 0.5557; 0.2355 0.2098 0.5556; 0.7364 0.5224 0.5295; 0.2386 0.4774 0.5284; 0.6061 0.2897 0.5280; 0.8564 0.7894 0.5273; 0.2256 0.9771 0.5267; 0.7281 0.0227 0.5259; 0.2290 0.7103 0.4998; 0.9770 0.2890 0.4994; 0.4779 0.9768 0.4733; 0.9805 0.0223 0.4725; 0.3495 0.2100 0.4719; 0.5998 0.7098 0.4712; 0.9673 0.5220 0.4708; 0.4695 0.4770 0.4698; 0.9704 0.7896 0.4436; 0.7182 0.2106 0.4436; 0.2212 0.5228 0.4165; 0.7245 0.4767 0.4164; 0.0957 0.2875 0.4152; 0.3386 0.7890 0.4150; 0.7049 0.9786 0.4142; 0.2092 0.0227 0.4139; 0.7135 0.7108 0.3873; 0.4644 0.2844 0.3853; 0.9576 0.9729 0.3624; 0.4582 0.0161 0.3609; 0.9621 0.4730 0.3593; 0.0739 0.7110 0.3591; 0.4599 0.5210 0.3591; 0.8372 0.2125 0.3586; 0.4484 0.7843 0.3311; 0.1961 0.2160 0.3276; 0.7202 0.5249 0.3052; 0.2148 0.4883 0.3043; 0.5470 0.2986 0.3040; 0.6924 0.0285 0.3033; 0.1894 0.9784 0.3025; 0.8267 0.7875 0.3024; 0.1856 0.7077 0.2732; 0.9132 0.2359 0.2636; 0.5643 0.6796 0.2468; 0.4112 0.1167 0.2413", "Zr": "0.7649 0.3845 0.7002; 0.7816 0.8931 0.6985; 0.2478 0.8935 0.6903; 0.2262 0.3907 0.6895; 0.5203 0.1139 0.6450; 0.5106 0.6092 0.6439; 0.9743 0.6156 0.6377; 0.9845 0.1138 0.6366; 0.2568 0.3843 0.5870; 0.2605 0.8827 0.5869; 0.7211 0.3832 0.5806; 0.7259 0.8839 0.5795; 0.0010 0.6151 0.5319; 0.9987 0.1153 0.5318; 0.4637 0.1148 0.5244; 0.4660 0.6152 0.5233; 0.7400 0.3842 0.4760; 0.7424 0.8846 0.4748; 0.2074 0.8841 0.4674; 0.2049 0.3843 0.4673; 0.4799 0.1155 0.4197; 0.4849 0.6163 0.4187; 0.9455 0.1169 0.4123; 0.9491 0.6152 0.4122; 0.2215 0.8857 0.3626; 0.2319 0.3840 0.3615; 0.6953 0.3904 0.3553; 0.6858 0.8855 0.3542; 0.9798 0.6089 0.3098; 0.9575 0.1061 0.3090; 0.4239 0.1064 0.3007; 0.4413 0.6152 0.2990"}}, "notes_on_the_results": {"doubts": ["The bare film that its change counts from lies on another cut of the crystal, so that change includes rearranging the film from one cut to the other."]}, "run_times": ["a crystal's r²SCAN+rVV10 relaxation in VASP, with steps from PET-MAD, 2 runs (12 to 24 atoms): 274 to 554 s each on 16 vCPUs (AMD EPYC).", "a search of the faces with the learned potential PET-MAD, 10 runs (96 to 114 atoms): 301 to 876 s each on 16 vCPUs (AMD EPYC, Intel Xeon).", "a film's r²SCAN+rVV10 relaxation in VASP, with steps from PET-MAD, 6 runs (96 atoms): 824 to 1,864 s each on 16 vCPUs (AMD EPYC, Intel Xeon).", "a film's r²SCAN+rVV10 relaxation in VASP, with steps from PET-MAD, 7 runs (114 atoms): 754 to 3,360 s each on 32 vCPUs (AMD EPYC, Intel Xeon).", "relaxations with the learned potential PET-MAD, 6 runs (96 to 114 atoms): 48 to 95 s each on 8 vCPUs (AMD EPYC, Intel Xeon).", "a film's single points in VASP, in r²SCAN+rVV10, r²SCAN, PBEsol and the LDA, with Bader's charges by critic2 (114 atoms): 3,038 s on 32 vCPUs (Intel Xeon).", "a film's one-shot HSE06 single point in VASP, after one in r²SCAN+rVV10, 2 runs (96 to 114 atoms): 2,903 to 5,061 s each on 32 vCPUs (AMD EPYC, Intel Xeon).", "a crystal's single points in VASP, in r²SCAN+rVV10, r²SCAN, PBEsol and the LDA, with Bader's charges by critic2 (24 atoms): 344 s on 8 vCPUs (Intel Xeon).", "a crystal's one-shot HSE06 single point in VASP, after one in r²SCAN+rVV10, 2 runs (24 atoms): 330 to 662 s each on 16 vCPUs (AMD EPYC).", "a crystal's single points in VASP, in r²SCAN+rVV10, r²SCAN, PBEsol and the LDA, with Bader's charges by critic2, 2 runs (12 to 24 atoms): 179 to 523 s each on 16 vCPUs (AMD EPYC).", "a crystal's one-shot HSE06 single point in VASP, after one in r²SCAN+rVV10 (12 atoms): 197 s on 8 vCPUs (AMD EPYC).", "a film's single points in VASP, in r²SCAN+rVV10, r²SCAN, PBEsol and the LDA, with Bader's charges by critic2 (96 atoms): 1,949 s on 16 vCPUs (AMD EPYC).", "a molecule's r²SCAN+rVV10 relaxation in VASP, and its single points in the other functionals (3 atoms): 457 s on 16 vCPUs (AMD EPYC)."]}